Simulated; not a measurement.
{"formula": "Mn2AsP", "space_group": "Pmmn", "property": "band gap", "method": {"name": "HSE06, without phonons or spin–orbit coupling", "program": "dft", "known_error": "In our tests HSE06 closed several narrow gaps, of up to 0.3 eV, and an optical one of 0.75 eV. A zero can also be false where the real crystal has a lower symmetry."}, "notes": ["The run keeps the crystal's symmetry, so it could miss a gap that needs orbitals or charges to order.", "The remaining notes are on the crystal's structure and ground state.", "r²SCAN can give a metal moments that are too large, or that the real one lacks, and can choose the wrong order.", "r²SCAN's large moments on Mn made several metals' volumes over 5% too large in our tests."], "caution": "The crystal's structure or ground state is in some doubt; see the notes after the results.", "values": {"band_gap_eV": 0.0}, "structure": {"origin_choice": 2, "cell": {"a": 3.604, "b": 5.744, "c": 6.132}, "sites": [["Mn", "4e", 0.25, 0.0005, 0.2217], ["As", "2a", 0.25, 0.25, 0.5826], ["P", "2b", 0.25, 0.75, 0.9082]], "relaxed_in": "r²SCAN", "starting_structure": "a calculated one from the Open Quantum Materials Database"}, "ground_state": {"method": "r²SCAN", "program": "dft", "energy_above_hull_meV_per_atom": 11, "band_gap_eV": 0.0, "magnetic_order": "antiferromagnetic"}, "notes_on_the_results": {"notes": ["The remaining notes are on the crystal's structure and ground state.", "The crystal's relaxation moved far from the starting structure.", "The crystal's relaxation began in space group P2_1/m with 8 atoms in the primitive cell, and ended within 0.03 Å of the higher symmetry of space group Pmmn.", "Against the structure on which the magnetic orders were first compared, the lowest one's relaxation strains the crystal by up to 3.3% and shifts atoms by up to 0.07 Å."]}, "run_times": {"this_property": ["HSE06 single point with band energies (16 atoms, 70 k-points, bands at 13 k-points, spin-polarised): 73 s on 16 vCPUs (AMD EPYC).", "HSE06 single point (16 atoms, 70 k-points, spin-polarised): 47 s on 16 vCPUs (AMD EPYC).", "Together these used 32 vCPU-minutes."]}}